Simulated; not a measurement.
{"formula": "CsRb2Tl3Br6", "space_group": "C2/m", "property": "Bader charges", "method": {"name": "r²SCAN+rVV10, with Bader's analysis of the density", "program": "our DFT code", "known_error": "In our tests on over 100 crystals, our DFT code's and VASP's mean charges of an element differed by 0.01 e in the median, and by about 0.3 e at most, in perchlorates, where our DFT code's match a calculation with all the electrons."}, "notes": ["A Bader charge is not an oxidation state: in a salt it's usually smaller, and in an alloy it also counts how the atoms share the space.", "Our own script averages the atoms' charges, and gives any maximum of the density on a bond between two like atoms of a non-metal or metalloid to those atoms.", "The values leave out spin–orbit coupling.", "The remaining notes are on the crystal's structure and ground state.", "Without spin–orbit coupling, the gap in r²SCAN+rVV10 of a halide of Tl or Pb is typically about 10% too narrow.", "With spin–orbit coupling a gap in r²SCAN+rVV10 is usually too narrow, so it needn't be nearer the real one than the gap without."], "values": {"mean_charges_e": {"Cs": 0.82, "Rb": 0.84, "Tl": 0.68, "Br": -0.75}, "mean_basin_volumes_Å3": {"Cs": 39.2, "Rb": 29.6, "Tl": 34.1, "Br": 44.0}}, "structure": {"cell": {"a": 20.854, "b": 4.802, "c": 9.601, "beta": 102.55}, "sites": [["Cs", "2a", 0, 0, 0], ["Rb", "4i", 0.3321, 0, 0.6604], ["Tl", "2c", 0, 0, 0.5], ["Tl", "4i", 0.3343, 0, 0.1649], ["Br", "4i", 0.1654, 0, 0.5929], ["Br", "4i", 0.1745, 0, 0.0882], ["Br", "4i", 0.4989, 0, 0.7329]], "relaxed_in": "r²SCAN+rVV10", "starting_structure": "a calculated one from the Alexandria database"}, "ground_state": {"method": "r²SCAN+rVV10", "program": "our DFT code", "energy_above_hull_meV_per_atom": 34, "magnetic_order": "none"}, "run_times": {"this_property": ["Our DFT code, r²SCAN+rVV10 single point with Bader charges (12 atoms, 96 k-points): 9 s on 16 vCPUs (Intel Xeon)."]}}